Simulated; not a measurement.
{"formula": "KSr(CO3)F", "space_group": "P-6m2", "property": "second-order optical susceptibility", "method": {"name": "r²SCAN perturbation theory to third order, for the electrons at low frequency with the ions held", "program": "The DFT code, with our own scripts for the figures over directions", "known_error": "In our tests on 17 crystals with gaps over 1.5 eV in r²SCAN, a main entry was typically 15% from the one measured with infrared light and at worst 3 times it, in NaNO₂, and small entries were far rougher."}, "notes": ["The response has local fields but no excitons, and keeps r²SCAN's own gap, which is about 4.7 eV on its k-mesh, though a mesh can miss the band edges.", "d is half of χ⁽²⁾, in Voigt's notation with x along a and z along c. Symmetry, and Kleinman's at low frequency, gives the entries that aren't listed, and all change sign in the inverted crystal.", "A powder's d is Kurtz and Perry's root mean square over orientations, which ignores phase matching. The largest d is a size, without its sign.", "Miller's ratio is the powder's d over the cube of the mean linear susceptibility.", "A direction in square brackets is a lattice vector's.", "The remaining notes are on the crystal's structure and ground state.", "The gap in r²SCAN is typically 20 to 30% too narrow, by our tests."], "structure": {"cell": {"a": 5.247, "c": 4.71}, "sites": [["K", "1a", 0, 0, 0], ["Sr", "1d", "1/3", "2/3", 0.5], ["C", "1f", "2/3", "1/3", 0.5], ["O", "3k", 0.8086, 0.1914, 0.5], ["F", "1c", "1/3", "2/3", 0]], "relaxed_in": "r²SCAN", "starting_structure": "a measured one from the Crystallography Open Database"}, "values": {"powder_d_pm_per_V": 1.34, "largest_d_with_pump_and_harmonic_polarised_alike_pm_per_V": 1.95, "light_polarised_for_that_d": "along [1 −1 0]", "d_pm_per_V": {"d22": 1.95}, "refractive_indices_for_light_polarised": {"across c": 1.535, "along c": 1.427}, "miller_ratio_pm_per_V": 0.689}, "ground_state": {"method": "r²SCAN", "program": "dft", "energy_above_hull_meV_per_atom": 8, "magnetic_order": "none"}, "run_times": {"this_property": ["r²SCAN DFPT Raman tensors and χ⁽²⁾ with their ground state (7 atoms, 36 k-points, 5×5×5 k-mesh for the density and further k-points of its own for the field's response): 33 s on 16 vCPUs (Intel Xeon)."]}}